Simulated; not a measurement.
{"title": "Selective deposition: the packing of a layer of EtSH [ethanethiol] on bare Ru(0001)", "series": [{"series": "Selective deposition: a layer of EtSH [ethanethiol] on each surface", "what_changes": "the surface"}, {"series": "Selective deposition: a layer of each inhibitor on bare Ru(0001)", "what_changes": "the inhibitor"}], "layer": "a layer of C₂H₅S from EtSH, held by S–Ru bonds", "equation": "EtSH → C₂H₅S* + ½ H₂", "notation": "A star marks what is bound to the surface.", "method": {"slab": "The slab was cut from the bulk crystal, with 4 atomic layers. The lowest 2 are held at the bulk's places. Its pattern was then repeated in a wider cell. For this record DFT relaxed all but the 50 held atoms of the slab's 100 (Ru₁₀₀), in a periodic cell of 13.49 by 13.49 Å at 120° (1.57 nm²) that is 25 Å high.", "dft": "Plane-wave PAW DFT, with a cutoff of 510 eV (around which the plane waves fade out), a 2×2 mesh of k-points shifted from Γ by 0.5 and 0.5 of a step, Gaussian smearing of 0.2 eV and a dipole correction. Each gas is one molecule in a box, at the same cutoff. Structures were converged on r²SCAN+rVV10's own forces, nearly always to 0.04 eV/Å, and to 0.1 unless a doubt says otherwise, by our optimiser, in which a learned potential only chooses the next point. Each energy is then a single point with a search for lower electronic states, magnetic ones included. The values in optB88-vdW, rev-vdW-DF2 and RPBE are such single points on r²SCAN+rVV10's structures, and not those methods' own minima or saddles. RPBE has no dispersion term, so can put a state that dispersion binds, as it does a large adsorbed molecule, far too high.", "form": "Its form is the product of a first reaction on the clean face: a reaction in which its S–H bond parts. Our rule on r²SCAN+rVV10's rates picked it as the likeliest to last, of the forms that were calculated. The hydrogen that it leaves on the face is taken to go as H₂, with no barrier calculated. The fragment may well go on to lose more, which this layer leaves out.", "search": "Molecules were added one at a time, from 1077 starts in all, which the potential PET-MAD (PET-MAD-S 1.6, learned from r²SCAN without spin), with D3(BJ) added, relaxed and ranked. The molecules could change their sites, and evenly spaced starts were tried too. The best were also annealed from 450 K with a second learned potential. At each listed coverage DFT took a few steps from the best few of each search, and relaxed the lowest. A lower packing may exist.", "lower_forms": "In r²SCAN+rVV10, the search for a precursor's reactions on this layer found the layer with a hole 0.10 eV lower. In r²SCAN+rVV10, the search for another inhibitor's layer, of the same fragments, found the cell with 6 molecules 0.10 eV lower and the cell with 8 molecules 0.05 eV lower. DFT relaxed each such form, in which molecules or protons have moved. The energies below are the lowest forms', but the structures, their other properties and the run times are the first search's. RPBE wasn't run on all those forms, so some energies lack it."}, "known_errors": ["This method's transition states missed our check against measurements: r²SCAN+rVV10 put 18 of 19, mostly of small molecules on silicon and metals, lower against the gas than experiments do, and was off by 0.38 eV on average (76% of their mean size, or 3.7 decades in a rate at 250 °C), and rev-vdW-DF2 by 0.30 eV (59%). A second check judged r²SCAN+rVV10's mean errors by pass marks that we fixed beforehand. Its measurements are mostly of small molecules, and its desorptions mostly of weakly bound ones, near 200 K. The 55 free-energy barriers to desorption from metals were 22% off, mostly too high, which passes, but is no better than guessing one value for all (rev-vdW-DF2 was 30% off, mostly too low, and misses). Without Au and Ag r²SCAN+rVV10's error is 32%, which would miss. The 31 on bare oxides and graphite were 18% off, which passes (rev-vdW-DF2 was 29% off, and misses). The 20 prefactors of desorption were 1.5 decades off, mostly too high, which only just passes, but is no better than guessing one value for all. The 16 free-energy barriers to a first reaction on metals were 26% off, mostly too low, which misses (rev-vdW-DF2 was 26% off, mostly too low, and misses). The 14 free-energy barriers to a layer's decomposition on metals were 51% off, mostly too high, which misses, and is no better than guessing one value for all (rev-vdW-DF2 was 50% off, and misses). The worst was four times too high, in a perfect layer that left its fragments no free site, and 3 more layers gave no value. The 10 chances that a precursor reacts at a collision were 4.2 decades off, too high in 8, which misses, and is no better than guessing one value for all (rev-vdW-DF2 was 4.0 decades off, too high in 8, and misses). About half of those references are our estimates from the dose that saturates a face, whereas the calculation is for its best site. The 12 chances that H₂ or CH₄ reacts at a collision with a metal were 1.6 decades off, too high in 12, which passes (rev-vdW-DF2 was 1.0 decades off, too high in 10, and passes). The 43 full layers' densities were 27% off, which misses. On metals the outcome was right for 42 of 43 molecules that react on heating, and 18 of 27 that leave whole, which misses. Another 5 of its slowest cases hadn't ended. No rate was checked for a precursor of Mo, Ru or Hf, on a native oxide, or for any precursor on a layer.", "Of 30 random early layers that were searched again, twice as hard and from another seed, 28 (nine on conductors) were compared in r²SCAN+rVV10, as the other two had since been given another form. The full layer's count changed in 10 (36%), by one molecule in seven and by two in three, so its density is rough. At the same coverage the mean energy of adding moved by 0.05 eV on average (4% of its mean size), either way. The first molecule's moved by over 0.1 eV in five, and by 0.69 eV (32%) at most.", "Every molecule takes one form, that of the first on the clean face, and counts only if it lies about as close to the face as that. Later reactions, such as further bonds to the face or cross-links, are left out, as are the barriers to adding each molecule. The cell holds a whole number of molecules, so the density comes in steps of 0.63 per nm². A real layer has disorder and gaps that so small a cell can't show.", "Energies are electronic ones, extrapolated to no smearing, with no zero-point, thermal or entropy terms and no spin–orbit coupling. They hold for this slab and coverage, and the slab's size wasn't varied for this case.", "These are calculated steps on ideal slabs, and no forecast of whether or where a film grows, even where the methods agree. A rule that we built on such steps called 22 of 50 published cases of selective deposition rightly (44%), where always saying “no selectivity” gets 25."], "coverages": {"about": "An energy of adding is the equation's, for each molecule that was added since the row before, and is negative where that is favourable. Heights are those of each molecule's top atom above the clean face's four highest heavy atoms. The hidden share and the widest opening (a circle's diameter) are of the molecules' van der Waals spheres, seen from straight above. The spacing is the mean distance to the nearest molecule's foot. Charges are Bader's, for each molecule's largest fragment. All but the energies are r²SCAN+rVV10's.", "in_order": [{"molecules": 0, "per_nm2": 0.0, "dipole_e_Å": 0.04, "work_function_eV": 5.14}, {"molecules": 1, "per_nm2": 0.6, "energy_of_adding_eV": {"r²SCAN+rVV10": -2.73, "rev-vdW-DF2": -2.5, "optB88-vdW": -2.42, "RPBE": -1.64}, "bonds_to_the_face": {"S–Ru": {"for_each_molecule": 3.0, "mean_Å": 2.29}}, "heights_Å": [4.9], "spacing_Å": 13.5, "hidden_share": 0.12, "widest_opening_Å": 10.4, "charge_e": -0.24, "dipole_e_Å": 0.57, "work_function_eV": 4.53}, {"molecules": 2, "per_nm2": 1.3, "bonds_to_the_face": {"S–Ru": {"for_each_molecule": 3.0, "mean_Å": 2.29}}, "heights_Å": [4.9, 4.9], "spacing_Å": 7.1, "hidden_share": 0.24, "widest_opening_Å": 8.8, "charge_e": -0.26, "dipole_e_Å": 1.01, "work_function_eV": 4.02}, {"molecules": 3, "per_nm2": 1.9, "bonds_to_the_face": {"S–Ru": {"for_each_molecule": 3.0, "mean_Å": 2.29}}, "heights_Å": [4.8, 4.9, 4.9], "spacing_Å": 4.9, "hidden_share": 0.36, "widest_opening_Å": 6.2, "charge_e": -0.29, "dipole_e_Å": 1.33, "work_function_eV": 3.64}, {"molecules": 4, "per_nm2": 2.5, "bonds_to_the_face": {"S–Ru": {"for_each_molecule": 3.0, "mean_Å": 2.29}}, "heights_Å": [4.7, 4.7, 4.8, 5.0], "spacing_Å": 4.9, "hidden_share": 0.48, "widest_opening_Å": 5.6, "charge_e": -0.31, "dipole_e_Å": 1.6, "work_function_eV": 3.33}, {"molecules": 6, "per_nm2": 3.8, "bonds_to_the_face": {"S–Ru": {"for_each_molecule": 3.0, "mean_Å": 2.3}}, "heights_Å": [4.6, 4.7, 4.8, 4.9, 5.0, 5.0], "spacing_Å": 4.7, "hidden_share": 0.72, "widest_opening_Å": 3.5, "charge_e": -0.35, "dipole_e_Å": 1.99, "work_function_eV": 2.85}, {"molecules": 7, "per_nm2": 4.4, "bonds_to_the_face": {"S–Ru": {"for_each_molecule": 2.9, "mean_Å": 2.31}}, "heights_Å": [4.3, 4.6, 4.7, 4.8, 4.9, 5.0, 5.1], "spacing_Å": 4.3, "hidden_share": 0.85, "widest_opening_Å": 1.4, "charge_e": -0.35, "dipole_e_Å": 2.0, "work_function_eV": 2.83}, {"molecules": 8, "per_nm2": 5.1, "bonds_to_the_face": {"S–Ru": {"for_each_molecule": 2.9, "mean_Å": 2.33}}, "heights_Å": [4.6, 4.6, 4.8, 5.0, 5.0, 5.2, 5.2, 5.3], "spacing_Å": 4.0, "hidden_share": 0.92, "widest_opening_Å": 1.1, "charge_e": -0.36, "dipole_e_Å": 2.05, "work_function_eV": 2.77}, {"molecules": 9, "per_nm2": 5.7, "bonds_to_the_face": {"S–Ru": {"for_each_molecule": 2.8, "mean_Å": 2.37}}, "heights_Å": [4.8, 4.8, 4.9, 5.2, 5.3, 5.4, 5.4, 5.5, 5.5], "spacing_Å": 3.6, "hidden_share": 0.96, "widest_opening_Å": 1.0, "charge_e": -0.35, "dipole_e_Å": 1.94, "work_function_eV": 2.89}, {"molecules": 10, "per_nm2": 6.3, "is": "the full layer", "bonds_to_the_face": {"S–Ru": {"for_each_molecule": 2.6, "mean_Å": 2.36}}, "heights_Å": [4.9, 5.3, 5.3, 5.3, 5.3, 5.3, 5.4, 5.4, 5.4, 5.4], "spacing_Å": 3.3, "hidden_share": 0.98, "widest_opening_Å": 0.7, "charge_e": -0.34, "dipole_e_Å": 1.94, "work_function_eV": 2.91}, {"molecules": 11, "per_nm2": 7.0, "is": "one more than the full layer", "bonds_to_the_face": {"S–Ru": {"for_each_molecule": 2.9, "mean_Å": 2.41}}, "heights_Å": [4.8, 5.3, 5.4, 5.5, 5.5, 5.5, 5.5, 5.5, 5.5, 5.5, 5.5], "spacing_Å": 3.4, "hidden_share": 0.99, "widest_opening_Å": 1.0, "charge_e": -0.33, "dipole_e_Å": 2.04, "work_function_eV": 2.79}]}, "full_layer": {"criterion": "By our own criterion the layer is full once further molecules would each gain over 1.9 eV less than the first, on average. That is, roughly and within bounds of our own, how much more weakly a molecule could bind and still be taken up and stay at 200 °C.", "molecules": 10, "per_nm2": 6.3, "count_by_each_method_among_the_listed_coverages": {"r²SCAN+rVV10": 10, "rev-vdW-DF2": 10, "optB88-vdW": 10, "RPBE": 9}}, "values": [{"quantity": "the energy of adding the first molecule", "eV": {"r²SCAN+rVV10": -2.73, "rev-vdW-DF2": -2.5, "optB88-vdW": -2.42, "RPBE": -1.64}, "agreement": "The slab's 3 methods with dispersion agree on the sign, and span 0.31 eV, or 11% of r²SCAN+rVV10's value. RPBE, without dispersion, has the same sign as r²SCAN+rVV10."}, {"quantity": "the mean energy of adding a molecule, up to the full layer", "eV": {"r²SCAN+rVV10": -2.17, "rev-vdW-DF2": -1.97, "optB88-vdW": -1.95, "RPBE": -0.81}, "agreement": "The slab's 3 methods with dispersion agree on the sign, and span 0.22 eV, or 10% of r²SCAN+rVV10's value. RPBE, without dispersion, has the same sign as r²SCAN+rVV10."}], "notes": ["On a 3×3 mesh of k-points, r²SCAN+rVV10 moves the first molecule's energy by +0.03 eV (1%).", "On a 3×3 mesh of k-points, r²SCAN+rVV10 moves the full layer's mean energy by +0.01 eV (0%)."], "structure": {"about": "The full layer as r²SCAN+rVV10 relaxed it, in Å, without the hydrogens on carbon. The vacuum lies along +z.", "cell_in_the_plane": [[13.49, 0.0], [-6.74, 11.68]], "molecules": ["C -3.82 7.15 16.97; C -4.34 7.36 15.55; S -3.23 6.59 14.29", "C -0.92 0.89 16.61; C -0.37 2.04 15.79; S 0.00 1.63 14.02", "C -0.79 5.54 16.63; C -0.29 6.69 15.80; S 0.00 6.28 14.02", "C 2.76 -0.18 16.97; C 2.31 0.20 15.57; S 3.46 -0.47 14.29", "C 2.80 4.45 16.96; C 2.35 4.84 15.56; S 3.50 4.18 14.28", "C 5.87 -1.56 16.59; C 6.36 -0.36 15.81; S 6.72 -0.72 14.02", "C 5.98 3.18 16.64; C 6.41 4.36 15.81; S 6.76 3.95 14.04", "C 2.76 9.11 16.95; C 2.32 9.51 15.56; S 3.49 8.86 14.29", "C 9.54 3.34 16.40; C 9.10 2.11 15.64; S 10.25 1.77 14.25", "C 5.94 7.83 16.63; C 6.41 9.01 15.81; S 6.72 8.62 14.02"], "atoms_of_the_face_that_they_are_bonded_to": "Ru 12.14 0.77 12.33; Ru 9.45 0.79 12.31; Ru 6.74 0.78 12.29; Ru 4.01 0.77 12.33; Ru 1.36 0.78 12.30; Ru 10.75 3.12 12.34; Ru 8.10 3.11 12.30; Ru 5.41 3.10 12.33; Ru 2.72 3.14 12.33; Ru 0.00 3.12 12.29; Ru 9.46 5.49 12.34; Ru 6.74 5.44 12.30; Ru 4.02 5.44 12.33; Ru 1.36 5.45 12.30; Ru -1.34 5.44 12.32; Ru 8.09 7.79 12.30; Ru 5.40 7.77 12.32; Ru 2.72 7.81 12.33; Ru -0.01 7.78 12.29; Ru -2.72 7.79 12.33; Ru 6.73 10.12 12.29; Ru 4.01 10.11 12.33; Ru 1.35 10.12 12.30; Ru -1.34 10.11 12.32; Ru -4.03 10.15 12.33"}, "run_times": ["search for a layer's packing with the learned potential PET-MAD and D3(BJ), 13 runs (108 to 204 atoms): 287 to 1,040 s each on 32 vCPUs (AMD EPYC, Intel Xeon).", "r²SCAN+rVV10 relaxation, with the learned potential PET-MAD choosing the steps, 3 runs (100 to 172 atoms): 84 to 617 s each on 16 vCPUs (AMD EPYC).", "r²SCAN+rVV10 single point, with a search for lower electronic states, 14 runs (100 to 196 atoms): 1,199 to 2,252 s each on 16 vCPUs (AMD EPYC, Intel Xeon).", "anneals by molecular dynamics, and relaxations with a learned potential, and not DFT, 11 runs (108 to 196 atoms): 123 to 175 s each on one shared H100.", "r²SCAN+rVV10 start of a relaxation, with the learned potential PET-MAD choosing the steps, 55 runs (108 to 196 atoms): 120 to 623 s each on 16 vCPUs (AMD EPYC, Intel Xeon).", "r²SCAN+rVV10 relaxation of a molecule in the DFT code, with the learned potential PET-MAD choosing the steps, 2 runs (2 to 9 atoms): 13 to 22 s each on 8 vCPUs (AMD EPYC).", "r²SCAN+rVV10 single point of a molecule in the DFT code, with a search for lower electronic states, 2 runs (2 to 9 atoms): 14 to 33 s each on 8 vCPUs (AMD EPYC).", "search for a layer's weakest molecule with the learned potential PET-MAD and D3(BJ) (180 atoms): 99 s on 16 vCPUs (Intel Xeon).", "rev-vdW-DF2 single point, with a search for lower electronic states, 12 runs (100 to 188 atoms): 384 to 922 s each on 16 vCPUs (AMD EPYC).", "optB88-vdW single point, with a search for lower electronic states, 12 runs (100 to 188 atoms): 578 to 1,296 s each on 16 vCPUs (AMD EPYC, Intel Xeon).", "RPBE single point, with a search for lower electronic states, 12 runs (100 to 188 atoms): 387 to 911 s each on 16 vCPUs (AMD EPYC, Intel Xeon).", "rev-vdW-DF2 single point of a molecule in the DFT code, with a search for lower electronic states, 2 runs (2 to 9 atoms): 14 to 22 s each on 8 vCPUs (AMD EPYC).", "optB88-vdW single point of a molecule in the DFT code, with a search for lower electronic states, 2 runs (2 to 9 atoms): 14 to 24 s each on 8 vCPUs (AMD EPYC).", "RPBE single point of a molecule in the DFT code, with a search for lower electronic states, 2 runs (2 to 9 atoms): 7 to 13 s each on 8 vCPUs (AMD EPYC).", "r²SCAN+rVV10 single point, with a search for lower electronic states, 3 runs (100 to 180 atoms): 806 to 1,706 s each on 32 vCPUs (AMD EPYC, Intel Xeon)."]}